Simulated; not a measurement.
{"formula": "CsCeCu2Cl8", "space_group": "C2/m", "property": "magnetic ordering temperature, exchange couplings and magnons", "method": {"name": "r²SCAN+U (U = 1 eV on Ce) fit to collinear orders' energies, with a classical Monte Carlo", "program": "The DFT code and UppASD 6.0.2", "known_error": "Our tests had too few crystals with such spins to give its error."}, "notes": ["The couplings are from the energies of collinear orders, with the relaxed crystal held. 21 runs were made, in cells of up to 24 atoms. The k-meshes have 24 to 50 points.", "The Curie–Weiss temperature is much rougher than an ordering temperature, and can have the wrong sign where couplings compete.", "With the same couplings, quantum spins S would have mean-field and Curie–Weiss temperatures (S + 1)/S times as large as these classical ones.", "With a U the couplings and magnons may still be too strong. Classical spins order too low, which can hide that in the temperature.", "The remaining notes are on the crystal's structure and ground state.", "r²SCAN binds monovalent Cu in halides too weakly against divalent Cu and the metal, by 0.3 to 0.5 eV for each Cu atom in our tests against measurement. So it makes the real CuCl, CuBr and CuI unstable, and halides with less Cu too stable.", "r²SCAN+U can choose the wrong magnetic order, or give one to a crystal that really has none."], "caution": "Some of these results are doubtful; see the notes after them.", "values": {"neel_temperature_K": null}, "structure": {"cell": {"a": 9.448, "b": 7.499, "c": 10.855, "beta": 92.43}, "sites": [["Cs", "2a", 0, 0, 0], ["Ce", "2c", 0, 0, 0.5], ["Cu", "4i", 0.3864, 0, 0.7072], ["Cl", "4i", 0.2945, 0, 0.5122], ["Cl", "4i", 0.3413, 0, 0.901], ["Cl", "8j", -0.0008, 0.2287, 0.7016]], "relaxed_in": "r²SCAN+U (U = 1 eV on Ce)", "starting_structure": "a calculated one from the Alexandria database"}, "ground_state": {"method": "r²SCAN+U", "program": "dft", "energy_above_hull_meV_per_atom": 98, "magnetic_order": "antiferromagnetic"}, "notes_on_the_results": {"notes": ["Because of the f moments of Ce, none of the figures below is given as a value.", "They are fitted to E = −Σ J e·e over pairs of unit vectors, so a positive J favours parallel spins. There are 12 couplings, out to 8.4 Å, which take in those of longer bonds. Of the couplings, 4 are too small to tell from none, and taken as none. The fit misses the energies by 0.11 meV per spin, where those energies span 4.5 meV per spin. So large a misfit could hide weak couplings that matter, so the results are rough. The spins are Ce 1.0 and Cu 1.0 μB, by the orders' net moments. Spin–orbit coupling is left out, and the functional describes the f moments of Ce badly, so what follows may be far from the truth.", "The chief couplings in meV, each with the first atom's number of such neighbours and how their spins lie: Ce–Cu +0.70 (2 at 4.21 Å, parallel), −0.73 (4 at 4.52 Å, half opposed), +0.29 (2 at 6.31 Å, opposed); Cu–Cu −1.46 (1 at 5.06 Å, opposed), +0.24 (2 at 6.32 Å, half opposed), −0.79 (2 at 7.50 Å, opposed), +1.25 (1 at 8.41 Å, parallel); Ce–Ce −0.51 (2 at 7.50 Å, opposed).", "All of one atom's couplings add up to: Ce +1.83, Cu +4.69 meV. In such a sum each counts as positive where it favours this order. In the model, parallel spins lie 2.8 meV per spin above this order, with the structure held.", "This order isn't quite stable in the model, but cooling it in UppASD finds nothing that is lower by a thousandth of its energy.", "In a classical Monte Carlo (UppASD) it orders at 6.3 K, against 17 K in mean field. In one direction its order has next to no stiffness, since its layers or chains are hardly coupled or since couplings cancel, and a lone layer or chain of such spins never quite orders. So the Monte Carlo's figure is only an estimate: the temperature at which the order spreads across the finite sample that was simulated, or across one of its layers. Whether and where the real crystal orders would depend on its anisotropy and on quantum fluctuations, which are left out. The Curie–Weiss temperature is −7.1 K for these classical spins.", "Since this order isn't stable in the model, it has no magnons.", "The remaining notes are on the crystal's structure and ground state.", "The crystal has moments on Cu, which has no U, and in our tests on such compounds so narrow a gap in r²SCAN+U was typically a seventh of HSE06's."]}, "run_times": {"this_property": ["r²SCAN+U single point, 18 runs (24 atoms, spin-polarised): from 89 s (36 k-points) to 18 min (24 k-points) on 16 vCPUs (Intel Xeon), summing to 93 min.", "r²SCAN+U single point, 3 runs (12 atoms, 50 k-points, spin-polarised): 4.8 to 17 min each on 4 vCPUs (Intel Xeon), summing to 35 min.", "UppASD, classical Heisenberg Monte Carlo temperature scan with the model's ground state (6 spins and 30 couplings per cell, supercells of some thousands of spins): 58 s on 16 vCPUs (AMD EPYC).", "Together these used 27 vCPU-hours."]}}